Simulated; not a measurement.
{"series": "H that takes the H off one passivated site (at H182, a dangling bond on C, backed by three Si (a C adatom over a second-layer C)) in a stack of nitrided SiO₂ on the polar faces of 4H-SiC, by that H", "what_changes": "that H", "about": "These values are gathered from the members' own records, and the series may have further members that aren't given here. A pair of members is compared in the methods that have both. The methods disagree on it if two put it in opposite orders, each by more than any stated margin, and it's otherwise too close to tell if one is within that margin. Signs are counted likewise. A percentage is null where the mean size is within the margin. Agreement between methods doesn't show that they're right.", "quantities": [{"quantity": "the barrier from the start, in eV", "methods_and_checks": ["Plane-wave PAW DFT, with waves that fade out about a cutoff of 510 eV and end at 561, the one k-point (¼, ¼, ¼) and 0.01 eV of Gaussian smearing. A learned potential proposed each route, and r²SCAN and HSE06 each relaxed its ends and its elastic band, unless a member's note says otherwise. The other hybrids are single points on HSE06's path, and the other functionals on r²SCAN's. Each member has its own lowest route, so the partner atoms can differ, as well as what the series changes. A route has a start and an end. Each is this route's own local minimum, with the reactants or the products side by side, and their lowest form can lie well under it. A site alone was relaxed once from the clean stack's structure, with no search for lower forms. Against 10 measured activation energies of H₂'s reaction with dangling bonds and of the H's loss, with zero-point terms, HSE06 was 0.35 eV off on average (16% of their size). That missed our marks, but beat predicting no change between like cases. The others' mean misses were: HISS 0.36 eV (17%), r²SCAN 0.39 eV (18%). At the Si and Ge of a channel, its barriers counted from H₂ in the gas were on average 0.33 eV too low (21%), and its energies to free an H atom 0.48 eV too high (18%). Some of the measured barriers count from H₂ dissolved in the oxide, which could move that first error by 0.1 eV (6%) either way. Those are all in Si, SiGe, SiC or SiO₂, and no other material's, passivant's or step's energy was checked."], "members": [{"member": "H in a bond of the channel, with the charge +1", "note": "The step is C–H + H in a bond of the channel → bare C + H₂, in a cell of charge +1. In HSE06 and r²SCAN the step between the relaxed ends differs from its name, as C152–C181 also forms. In HSE06 and r²SCAN H285 starts on C151 alone, and not midway in a bond. In HSE06 and r²SCAN the program warned that an end may lie above its minimum, which would make the barrier from it too low. In HSE06 the path from the start has to climb at least 2.01 eV out of a well past the top, which is more than its barrier. So no rate is given that way. In HSE06 the path passes a well of at least 2.01 eV, so it is more than one step, and only one of its tops was climbed. In HSE06 the path dips at least 2.01 eV under its end on that side of the top, so the barrier from that dip is higher. In r²SCAN the path from the start has to climb at least 2.18 eV out of a well past the top, which is more than its barrier. So no rate is given that way. In r²SCAN the path passes a well of at least 2.18 eV, so it is more than one step, and only one of its tops was climbed. In r²SCAN the path dips at least 2.15 eV under its end on that side of the top, so the barrier from that dip is higher.", "HSE06": 1.29, "HISS": 1.5, "r²SCAN": 1.23}, {"member": "H in a bond of the channel, with the charge −1", "note": "The step is C–H + H in a bond of the channel → bare C + H₂, in a cell of charge −1. In HSE06 and r²SCAN H285 starts on Si166 alone, and not midway in a bond.", "HSE06": 4.42, "HISS": 4.71, "r²SCAN": 4.35}, {"member": "a proton on an anion", "note": "The step is C–H + H on an anion → bare C + H₂, in a cell of charge +1. In HSE06 and r²SCAN the step between the relaxed ends differs from its name, as C152–C181 also forms. In HSE06 and r²SCAN the program warned that an end may lie above its minimum, which would make the barrier from it too low. In HSE06 the path from the end has to climb at least 1.99 eV out of a well past the top, which is more than its barrier. So no rate is given that way. In HSE06 the path passes a well of at least 1.99 eV, so it is more than one step, and only one of its tops was climbed. In HSE06 the path dips at least 1.72 eV under its start on that side of the top, so the barrier from that dip is higher. In r²SCAN the path from the end has to climb at least 1.79 eV out of a well past the top, which is more than its barrier. So no rate is given that way. In r²SCAN the path passes a well of at least 1.79 eV, so it is more than one step, and only one of its tops was climbed. In r²SCAN the path dips at least 1.79 eV under its start on that side of the top, so the barrier from that dip is higher. In r²SCAN another route's start, with the reactants placed otherwise, lies 0.09 eV under this one's, so the barrier from there is that much higher.", "HSE06": 1.22, "HISS": 1.3, "r²SCAN": 1.06}], "agreement": {"margin": 0.05, "all methods": {"on_each_member's_sign": {"agree": 3, "disagree": 0}, "on_each_pair's_order": {"agree": 3, "disagree": 0}}, "HISS against HSE06": {"on_each_member's_sign": {"agree": 3, "disagree": 0}, "on_each_pair's_order": {"agree": 3, "disagree": 0}, "mean_difference": 0.193, "mean_absolute_difference_as_percent_of_the_mean_size": 8.4, "mean_absolute_difference_in_changes_between_members_as_percent_of_their_mean_size": 6.6}, "r²SCAN against HSE06": {"on_each_member's_sign": {"agree": 3, "disagree": 0}, "on_each_pair's_order": {"agree": 3, "disagree": 0}, "mean_difference": -0.0967, "mean_absolute_difference_as_percent_of_the_mean_size": 4.2, "mean_absolute_difference_in_changes_between_members_as_percent_of_their_mean_size": 3.1}}}, {"quantity": "the reverse barrier, in eV", "methods_and_checks": ["Plane-wave PAW DFT, with waves that fade out about a cutoff of 510 eV and end at 561, the one k-point (¼, ¼, ¼) and 0.01 eV of Gaussian smearing. A learned potential proposed each route, and r²SCAN and HSE06 each relaxed its ends and its elastic band, unless a member's note says otherwise. The other hybrids are single points on HSE06's path, and the other functionals on r²SCAN's. Each member has its own lowest route, so the partner atoms can differ, as well as what the series changes. A route has a start and an end. Each is this route's own local minimum, with the reactants or the products side by side, and their lowest form can lie well under it. A site alone was relaxed once from the clean stack's structure, with no search for lower forms. Against 10 measured activation energies of H₂'s reaction with dangling bonds and of the H's loss, with zero-point terms, HSE06 was 0.35 eV off on average (16% of their size). That missed our marks, but beat predicting no change between like cases. The others' mean misses were: HISS 0.36 eV (17%), r²SCAN 0.39 eV (18%). At the Si and Ge of a channel, its barriers counted from H₂ in the gas were on average 0.33 eV too low (21%), and its energies to free an H atom 0.48 eV too high (18%). Some of the measured barriers count from H₂ dissolved in the oxide, which could move that first error by 0.1 eV (6%) either way. Those are all in Si, SiGe, SiC or SiO₂, and no other material's, passivant's or step's energy was checked."], "members": [{"member": "H in a bond of the channel, with the charge +1", "note": "The step is C–H + H in a bond of the channel → bare C + H₂, in a cell of charge +1. In HSE06 and r²SCAN the step between the relaxed ends differs from its name, as C152–C181 also forms. In HSE06 and r²SCAN H285 starts on C151 alone, and not midway in a bond. In HSE06 and r²SCAN the program warned that an end may lie above its minimum, which would make the barrier from it too low. In HSE06 the path from the start has to climb at least 2.01 eV out of a well past the top, which is more than its barrier. So no rate is given that way. In HSE06 the path passes a well of at least 2.01 eV, so it is more than one step, and only one of its tops was climbed. In HSE06 the path dips at least 2.01 eV under its end on that side of the top, so the barrier from that dip is higher. In r²SCAN the path from the start has to climb at least 2.18 eV out of a well past the top, which is more than its barrier. So no rate is given that way. In r²SCAN the path passes a well of at least 2.18 eV, so it is more than one step, and only one of its tops was climbed. In r²SCAN the path dips at least 2.15 eV under its end on that side of the top, so the barrier from that dip is higher.", "HSE06": 1.23, "HISS": 1.46, "r²SCAN": 1.27}, {"member": "H in a bond of the channel, with the charge −1", "note": "The step is C–H + H in a bond of the channel → bare C + H₂, in a cell of charge −1. In HSE06 and r²SCAN H285 starts on Si166 alone, and not midway in a bond.", "HSE06": 0.83, "HISS": 0.84, "r²SCAN": 0.93}, {"member": "a proton on an anion", "note": "The step is C–H + H on an anion → bare C + H₂, in a cell of charge +1. In HSE06 and r²SCAN the step between the relaxed ends differs from its name, as C152–C181 also forms. In HSE06 and r²SCAN the program warned that an end may lie above its minimum, which would make the barrier from it too low. In HSE06 the path from the end has to climb at least 1.99 eV out of a well past the top, which is more than its barrier. So no rate is given that way. In HSE06 the path passes a well of at least 1.99 eV, so it is more than one step, and only one of its tops was climbed. In HSE06 the path dips at least 1.72 eV under its start on that side of the top, so the barrier from that dip is higher. In r²SCAN the path from the end has to climb at least 1.79 eV out of a well past the top, which is more than its barrier. So no rate is given that way. In r²SCAN the path passes a well of at least 1.79 eV, so it is more than one step, and only one of its tops was climbed. In r²SCAN the path dips at least 1.79 eV under its start on that side of the top, so the barrier from that dip is higher. In r²SCAN another route's start, with the reactants placed otherwise, lies 0.09 eV under this one's, so the barrier from there is that much higher.", "HSE06": 0.94, "HISS": 1.05, "r²SCAN": 0.98}], "agreement": {"margin": 0.05, "all methods": {"on_each_member's_sign": {"agree": 3, "disagree": 0}, "on_each_pair's_order": {"agree": 2, "disagree": 0, "too_close_to_tell": 1}}, "HISS against HSE06": {"on_each_member's_sign": {"agree": 3, "disagree": 0}, "on_each_pair's_order": {"agree": 3, "disagree": 0}, "mean_difference": 0.117, "mean_absolute_difference_as_percent_of_the_mean_size": 11.7, "mean_absolute_difference_in_changes_between_members_as_percent_of_their_mean_size": 55.0}, "r²SCAN against HSE06": {"on_each_member's_sign": {"agree": 3, "disagree": 0}, "on_each_pair's_order": {"agree": 2, "disagree": 0, "too_close_to_tell": 1}, "mean_difference": 0.06, "mean_absolute_difference_as_percent_of_the_mean_size": 6.0, "mean_absolute_difference_in_changes_between_members_as_percent_of_their_mean_size": 15.0}}}, {"quantity": "the reaction energy, in eV", "methods_and_checks": ["Plane-wave PAW DFT, with waves that fade out about a cutoff of 510 eV and end at 561, the one k-point (¼, ¼, ¼) and 0.01 eV of Gaussian smearing. A learned potential proposed each route, and r²SCAN and HSE06 each relaxed its ends and its elastic band, unless a member's note says otherwise. The other hybrids are single points on HSE06's path, and the other functionals on r²SCAN's. Each member has its own lowest route, so the partner atoms can differ, as well as what the series changes. A route has a start and an end. Each is this route's own local minimum, with the reactants or the products side by side, and their lowest form can lie well under it. A site alone was relaxed once from the clean stack's structure, with no search for lower forms. Against 10 measured activation energies of H₂'s reaction with dangling bonds and of the H's loss, with zero-point terms, HSE06 was 0.35 eV off on average (16% of their size). That missed our marks, but beat predicting no change between like cases. The others' mean misses were: HISS 0.36 eV (17%), r²SCAN 0.39 eV (18%). At the Si and Ge of a channel, its barriers counted from H₂ in the gas were on average 0.33 eV too low (21%), and its energies to free an H atom 0.48 eV too high (18%). Some of the measured barriers count from H₂ dissolved in the oxide, which could move that first error by 0.1 eV (6%) either way. Those are all in Si, SiGe, SiC or SiO₂, and no other material's, passivant's or step's energy was checked."], "members": [{"member": "H in a bond of the channel, with the charge +1", "note": "The step is C–H + H in a bond of the channel → bare C + H₂, in a cell of charge +1. In HSE06 and r²SCAN the step between the relaxed ends differs from its name, as C152–C181 also forms. In HSE06 and r²SCAN H285 starts on C151 alone, and not midway in a bond. In HSE06 and r²SCAN the program warned that an end may lie above its minimum, which would make the barrier from it too low. In HSE06 the path from the start has to climb at least 2.01 eV out of a well past the top, which is more than its barrier. So no rate is given that way. In HSE06 the path passes a well of at least 2.01 eV, so it is more than one step, and only one of its tops was climbed. In HSE06 the path dips at least 2.01 eV under its end on that side of the top, so the barrier from that dip is higher. In r²SCAN the path from the start has to climb at least 2.18 eV out of a well past the top, which is more than its barrier. So no rate is given that way. In r²SCAN the path passes a well of at least 2.18 eV, so it is more than one step, and only one of its tops was climbed. In r²SCAN the path dips at least 2.15 eV under its end on that side of the top, so the barrier from that dip is higher.", "HSE06": 0.06, "HISS": 0.05, "r²SCAN": -0.04}, {"member": "H in a bond of the channel, with the charge −1", "note": "The step is C–H + H in a bond of the channel → bare C + H₂, in a cell of charge −1. In HSE06 and r²SCAN H285 starts on Si166 alone, and not midway in a bond.", "HSE06": 3.59, "HISS": 3.87, "r²SCAN": 3.41}, {"member": "a proton on an anion", "note": "The step is C–H + H on an anion → bare C + H₂, in a cell of charge +1. In HSE06 and r²SCAN the step between the relaxed ends differs from its name, as C152–C181 also forms. In HSE06 and r²SCAN the program warned that an end may lie above its minimum, which would make the barrier from it too low. In HSE06 the path from the end has to climb at least 1.99 eV out of a well past the top, which is more than its barrier. So no rate is given that way. In HSE06 the path passes a well of at least 1.99 eV, so it is more than one step, and only one of its tops was climbed. In HSE06 the path dips at least 1.72 eV under its start on that side of the top, so the barrier from that dip is higher. In r²SCAN the path from the end has to climb at least 1.79 eV out of a well past the top, which is more than its barrier. So no rate is given that way. In r²SCAN the path passes a well of at least 1.79 eV, so it is more than one step, and only one of its tops was climbed. In r²SCAN the path dips at least 1.79 eV under its start on that side of the top, so the barrier from that dip is higher. In r²SCAN another route's start, with the reactants placed otherwise, lies 0.09 eV under this one's, so the barrier from there is that much higher.", "HSE06": 0.27, "HISS": 0.25, "r²SCAN": 0.08}], "agreement": {"margin": 0.05, "all methods": {"on_each_member's_sign": {"agree": 2, "disagree": 0, "too_close_to_tell": 1}, "on_each_pair's_order": {"agree": 3, "disagree": 0}}, "HISS against HSE06": {"on_each_member's_sign": {"agree": 2, "disagree": 0, "too_close_to_tell": 1}, "on_each_pair's_order": {"agree": 3, "disagree": 0}, "mean_difference": 0.0833, "mean_absolute_difference_as_percent_of_the_mean_size": 7.9, "mean_absolute_difference_in_changes_between_members_as_percent_of_their_mean_size": 8.5}, "r²SCAN against HSE06": {"on_each_member's_sign": {"agree": 2, "disagree": 0, "too_close_to_tell": 1}, "on_each_pair's_order": {"agree": 3, "disagree": 0}, "mean_difference": -0.157, "mean_absolute_difference_as_percent_of_the_mean_size": 12.0, "mean_absolute_difference_in_changes_between_members_as_percent_of_their_mean_size": 2.5}}}]}